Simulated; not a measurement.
{"formula": "CuMn5O12", "space_group": "C2/m", "property": "electric field gradients and quadrupole couplings", "method": {"name": "r²SCAN+U+rVV10 (U = 3 eV on Cu and 1.7 eV on Mn)", "program": "dft", "known_error": "In our tests on 74 crystals, none a known magnet or with a U, 83 quadrupole couplings lay typically 10% from the measured ones, but small ones can be far off, and in four salts with nearly degenerate d orbitals Fe's Mössbauer splittings were mostly 1.6 to 3 times too large."}, "notes": ["The gradients are for atoms at rest. Vzz is the tensor's principal value of largest size. A coupling is the size of eQVzz/h, for the isotope's tabulated quadrupole moment Q (Stone, IAEA, INDC(NDS)-0833, 2021). A site's number counts its element's sites in the structure's order.", "The gradients are those of the magnetic state, whose order, uneven filling of the orbitals or slight distortion can give a site a gradient or an asymmetry that the structure's symmetry forbids. Where it makes a site's atoms differ, the largest is given. An NQR line leaves out the hyperfine field of that order, which would split it.", "The remaining notes are on the crystal's structure and ground state.", "In our tests on ten oxides and oxychlorides of divalent Cu, the gap in r²SCAN with a U missed measured ones by 0.4 eV on average, and was from 1.0 too narrow to 0.4 too wide.", "r²SCAN+U+rVV10 can choose the wrong magnetic order, or give one to a crystal that really has none.", "Where Cu is beyond divalent, the gap and the moments can be false: r²SCAN with a U gave both to LaCuO₃, whose films are paramagnetic metals (Wang et al., arXiv:2504.07369, 2025)."], "caution": "Some of these results are doubtful; see the notes after them.", "structure": {"cell": {"a": 4.944, "b": 8.629, "c": 8.902, "beta": 80.04}, "sites": [["Cu", "2a", 0, 0, 0], ["Mn", "2d", 0, 0.5, 0.5], ["Mn", "4g", 0, 0.3314, 0], ["Mn", "4h", 0, 0.1665, 0.5], ["O", "4i", 0.1326, 0, 0.6076], ["O", "4i", 0.2926, 0, 0.1057], ["O", "8j", 0.1327, 0.3335, 0.6078], ["O", "8j", 0.2071, 0.1712, 0.8897]], "relaxed_in": "r²SCAN+U+rVV10 (U = 3 eV on Cu and 1.7 eV on Mn)", "starting_structure": "a calculated one from the Alexandria database"}, "values": {"sites": {"Cu": {"Vzz_1e21_V_per_m2": 9.48, "asymmetry": 0.43, "Vzz_axis": "towards a neighbouring O", "isotope": "63Cu", "quadrupole_coupling_size_MHz": 50.4, "highest_NQR_line_MHz": 26.0}, "Mn1": {"Vzz_1e21_V_per_m2": 2.07, "asymmetry": 0.12, "isotope": "55Mn", "quadrupole_coupling_size_MHz": 16.5, "highest_NQR_line_MHz": 4.94}, "Mn2": {"Vzz_1e21_V_per_m2": -2.66, "asymmetry": 0.93, "isotope": "55Mn", "quadrupole_coupling_size_MHz": 21.2, "highest_NQR_line_MHz": 5.67}, "Mn3": {"Vzz_1e21_V_per_m2": 2.05, "asymmetry": 0.13, "isotope": "55Mn", "quadrupole_coupling_size_MHz": 16.4, "highest_NQR_line_MHz": 4.9}, "O1": {"Vzz_1e21_V_per_m2": -3.54, "asymmetry": 0.07, "isotope": "17O", "quadrupole_coupling_size_MHz": 2.19, "highest_NQR_line_MHz": 0.657}, "O2": {"Vzz_1e21_V_per_m2": 8.93, "asymmetry": 0.53, "isotope": "17O", "quadrupole_coupling_size_MHz": 5.53, "highest_NQR_line_MHz": 1.58}, "O3": {"Vzz_1e21_V_per_m2": -3.4, "asymmetry": 0.05, "isotope": "17O", "quadrupole_coupling_size_MHz": 2.11, "highest_NQR_line_MHz": 0.631}, "O4": {"Vzz_1e21_V_per_m2": -3.84, "asymmetry": 0.77, "isotope": "17O", "quadrupole_coupling_size_MHz": 2.38, "highest_NQR_line_MHz": 0.654}}}, "ground_state": {"method": "r²SCAN+U+rVV10", "program": "dft", "energy_above_hull_meV_per_atom": 150, "magnetic_order": "ferrimagnetic", "kind_of_order_is_decided_in_this_method": false}, "notes_on_the_results": {"notes": ["By Löwdin's projections, Cu's d orbitals hold 9.05 electrons, and dxy + dx²−y² − (dxz + dyz)/2 − dz² is +0.25, with z along the axis of Vzz. These counts move charge from anions to cations, so they compare only between sites with like neighbours, and to about 0.03 electron. A positive imbalance makes Vzz more positive, but uneven p orbitals, which aren't counted, often outweigh it.", "Where the asymmetry is near 1, Vzz's sign and axis say little.", "The remaining notes are on the crystal's structure and ground state.", "The magnetic order is undecided, since the lowest states are too close to rank with confidence.", "The electrons with a U may settle in several states, and this is the lowest that a search found in this cell."]}, "run_times": {"this_property": ["r²SCAN+U+rVV10 single point with electric field gradients (18 atoms, 240 k-points, spin-polarised): 58 s on 16 vCPUs (AMD EPYC).", "r²SCAN+U+rVV10 single point (18 atoms, 240 k-points, spin-polarised): 68 s on 16 vCPUs (AMD EPYC).", "Together these used 34 vCPU-minutes."]}}